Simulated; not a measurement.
{"formula": "CsGaBP2O8(OH)", "space_group": "P2_1/c", "property": "electric field gradients and quadrupole couplings", "method": {"name": "r²SCAN", "program": "dft", "known_error": "In our tests on 74 crystals, 83 quadrupole couplings of various elements lay typically 10% from the measured ones, and within 25% four times in five, though small ones can be far off."}, "notes": ["The gradients are for atoms at rest. Vzz is the tensor's principal value of largest size. A coupling is the size of eQVzz/h, for the isotope's tabulated quadrupole moment Q (Stone, IAEA, INDC(NDS)-0833, 2021). A site's number counts its element's sites in the structure's order.", "Our tests had no ²H. Where water or a CH₃, NH₃ or NH₄ group turns, a measured coupling is an average, and can be far smaller.", "The remaining notes are on the crystal's structure and ground state.", "The gap in r²SCAN is typically 20 to 30% too narrow, by our tests."], "caution": "Some of these results are doubtful; see the notes after them.", "structure": {"cell": {"a": 9.361, "b": 8.685, "c": 9.655, "beta": 103.95}, "sites": [["Cs", "4e", 0.1947, 0.1147, 0.0552], ["Ga", "4e", 0.2, 0.6552, 0.9308], ["H", "4e", 0.399, 0.0546, 0.506], ["B", "4e", 0.3414, 0.0386, 0.6998], ["P", "4e", 0.0716, 0.5703, 0.2029], ["P", "4e", 0.4148, 0.7291, 0.719], ["O", "4e", 0.0739, 0.5118, 0.8069], ["O", "4e", 0.077, 0.6604, 0.0689], ["O", "4e", 0.0966, 0.6703, 0.3367], ["O", "4e", 0.1973, 0.0549, 0.7306], ["O", "4e", 0.3136, 0.0322, 0.5416], ["O", "4e", 0.343, 0.6305, 0.8132], ["O", "4e", 0.3439, 0.714, 0.5611], ["O", "4e", 0.421, 0.1788, 0.7552], ["O", "4e", 0.4233, 0.5985, 0.2661]], "relaxed_in": "r²SCAN", "starting_structure": "a measured one from the Crystallography Open Database"}, "values": {"sites": {"Cs": {"Vzz_1e21_V_per_m2": 5.78, "asymmetry": 0.78, "isotope": "133Cs", "quadrupole_coupling_size_MHz": 0.479, "highest_NQR_line_MHz": 0.096}, "Ga": {"Vzz_1e21_V_per_m2": -2.19, "asymmetry": 0.65, "Vzz_axis": "towards a neighbouring O", "isotope": "69Ga", "quadrupole_coupling_size_MHz": 9.05, "highest_NQR_line_MHz": 4.83}, "H": {"Vzz_1e21_V_per_m2": 4.39, "asymmetry": 0.06, "isotope": "2H", "quadrupole_coupling_size_MHz": 0.303, "highest_NQR_line_MHz": 0.232}, "B": {"Vzz_1e21_V_per_m2": -0.24, "asymmetry": 0.22, "isotope": "11B", "quadrupole_coupling_size_MHz": 0.231, "highest_NQR_line_MHz": 0.116}, "P1": {"Vzz_1e21_V_per_m2": 2.94, "asymmetry": 0.2}, "P2": {"Vzz_1e21_V_per_m2": -3.28, "asymmetry": 0.27}, "O1": {"Vzz_1e21_V_per_m2": 10.5, "asymmetry": 0.19, "isotope": "17O", "quadrupole_coupling_size_MHz": 6.49, "highest_NQR_line_MHz": 1.93}, "O2": {"Vzz_1e21_V_per_m2": 10.0, "asymmetry": 0.35, "isotope": "17O", "quadrupole_coupling_size_MHz": 6.19, "highest_NQR_line_MHz": 1.81}, "O3": {"Vzz_1e21_V_per_m2": 10.8, "asymmetry": 0.25, "isotope": "17O", "quadrupole_coupling_size_MHz": 6.69, "highest_NQR_line_MHz": 1.98}, "O4": {"Vzz_1e21_V_per_m2": 11.5, "asymmetry": 0.57, "isotope": "17O", "quadrupole_coupling_size_MHz": 7.12, "highest_NQR_line_MHz": 2.02}, "O5": {"Vzz_1e21_V_per_m2": 12.9, "asymmetry": 0.96, "isotope": "17O", "quadrupole_coupling_size_MHz": 7.96, "highest_NQR_line_MHz": 2.12}, "O6": {"Vzz_1e21_V_per_m2": 10.2, "asymmetry": 0.35, "isotope": "17O", "quadrupole_coupling_size_MHz": 6.29, "highest_NQR_line_MHz": 1.84}, "O7": {"Vzz_1e21_V_per_m2": 9.88, "asymmetry": 0.38, "isotope": "17O", "quadrupole_coupling_size_MHz": 6.11, "highest_NQR_line_MHz": 1.79}, "O8": {"Vzz_1e21_V_per_m2": 12.3, "asymmetry": 0.36, "isotope": "17O", "quadrupole_coupling_size_MHz": 7.64, "highest_NQR_line_MHz": 2.24}, "O9": {"Vzz_1e21_V_per_m2": 12.2, "asymmetry": 0.4, "isotope": "17O", "quadrupole_coupling_size_MHz": 7.58, "highest_NQR_line_MHz": 2.21}}}, "ground_state": {"method": "r²SCAN", "program": "dft", "energy_above_hull_meV_per_atom": 0, "magnetic_order": "none"}, "notes_on_the_results": {"notes": ["By Löwdin's projections, Ga's p orbital along the axis of Vzz holds 0.42 electrons, and the two across it 0.41 each on average. These counts move charge from anions to cations, so they compare only between sites with like neighbours, and to about 0.03 electron. In our tests an imbalance of under 0.2 electron followed the gradient poorly.", "Where the asymmetry is near 1, Vzz's sign and axis say little."]}, "run_times": {"this_property": ["r²SCAN single point with electric field gradients (60 atoms, 60 k-points): 27 s on 16 vCPUs (AMD EPYC).", "r²SCAN single point (60 atoms, 60 k-points): 56 s on 16 vCPUs (AMD EPYC).", "Together these used 22 vCPU-minutes."]}}